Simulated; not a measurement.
{"formula": "CsRbWSe4", "space_group": "P2_1/m", "property": "Bader charges", "method": {"name": "r²SCAN+rVV10, with Bader's analysis of the density", "program": "our DFT code", "known_error": "In our tests on over 100 crystals, our DFT code's and VASP's mean charges of an element differed by 0.01 e in the median, and by about 0.3 e at most, in perchlorates, where our DFT code's match a calculation with all the electrons."}, "notes": ["Sites are numbered by element in the order of the structure's list, and are given only where an element's atoms differ by 0.05 e or more.", "A Bader charge is not an oxidation state: in a salt it's usually smaller, and in an alloy it also counts how the atoms share the space.", "Our own script averages the atoms' charges, and gives any maximum of the density on a bond between two like atoms of a non-metal or metalloid to those atoms.", "The values leave out spin–orbit coupling.", "The remaining notes are on the crystal's structure and ground state.", "The gap in r²SCAN+rVV10 is typically 20 to 30% too narrow, by our tests."], "values": {"mean_charges_e": {"Cs": 0.82, "Rb": 0.81, "W": 1.47, "Se": -0.78}, "charges_of_unlike_sites_e": {"Se1": -0.85, "Se2": -0.78, "Se3": -0.74}, "mean_basin_volumes_Å3": {"Cs": 38.4, "Rb": 27.8, "W": 17.2, "Se": 39.8}}, "structure": {"cell": {"a": 6.892, "b": 7.307, "c": 10.166, "beta": 108.7}, "sites": [["Cs", "2e", 0.2583, 0.25, 0.3881], ["Rb", "2e", 0.6902, 0.25, 0.9847], ["W", "2e", 0.116, 0.25, 0.7737], ["Se", "2e", 0.1974, 0.25, 0.0151], ["Se", "2e", 0.7641, 0.25, 0.6673], ["Se", "4f", 0.2565, 0.5056, 0.7053]], "relaxed_in": "r²SCAN+rVV10", "starting_structure": "a calculated one from the Alexandria database"}, "ground_state": {"method": "r²SCAN+rVV10", "program": "our DFT code", "energy_above_hull_meV_per_atom": 3, "magnetic_order": "none"}, "run_times": {"this_property": ["Our DFT code, r²SCAN+rVV10 single point with Bader charges (14 atoms, 90 k-points): 33 s on 16 vCPUs (Intel Xeon)."]}}